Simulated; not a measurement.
{"formula": "Ba3Sr4(BO3)3F5", "space_group": "P6_3mc", "property": "relaxed structure and formation energy", "method": {"name": "r²SCAN", "program": "dft", "known_error": "On oxides and halides in our tests, it missed measured formation enthalpies by 0.07 eV per atom and volumes by 1% on average. Its competing phases and elements may have used any of our builds. Put on one zero, their energies agreed within 0.13 meV per atom in nine of ten, but about one magnetic run in fifty ended in another state."}, "notes": ["A learned potential took the relaxation's first steps, and DFT finished it. No distortion of lower symmetry was looked for, except any that an order of spins or orbitals brings, so the crystal may be unstable against one.", "The hull is built from a list of measured and predicted phases of these elements, in the same method. Most of those were relaxed by a learned potential and then loosely by DFT, which in a few left the potential's cell as it was.", "A label such as Sr1 counts that element's sites, in the structure's order.", "A crystal with this formula and space group has been made, but this one began from another, predicted structure, and needn't have the same arrangement of atoms.", "Our list of phases has no other structure of this formula, so none was compared.", "The gap in r²SCAN is typically 20 to 30% too narrow, by our tests."], "values": {"formation_energy_eV_per_atom": -3.432, "energy_above_hull_meV_per_atom": 0, "cohesive_energy_eV_per_atom": 6.01, "band_gap_eV": 5.05, "gap_is_direct": false, "least_direct_gap_eV": 5.06, "density_g_per_cm3": 4.88, "volume_Å3_per_atom": 14.65, "magnetic_order": "none", "dimensions_of_bonding": 3, "is_polar": true, "nearest_neighbours_Å": {"B–O": 1.38, "Sr–F": 2.4, "Ba–O": 2.69, "Ba–F": 2.71}, "neighbours": {"Ba": "7 O at 2.69 to 3.01 Å and 3 F (1 at 2.71 and 2 at 3.10 Å)", "Sr1": "4 F (3 at 2.40 and 1 at 2.46 Å) and 6 O at 2.85 Å", "Sr2": "3 F (1 at 2.42, 1 at 2.44 and 1 at 2.50 Å) and 6 O (2 at 2.52, 2 at 2.70 and 2 at 2.85 Å)", "B": "3 O at 1.38 Å", "O1": "1 B at 1.38 Å, 3 Ba (1 at 2.69 and 2 at 3.01 Å) and 2 Sr at 2.85 Å", "O2": "1 B at 1.38 Å, 3 Sr (1 at 2.52, 1 at 2.70 and 1 at 2.85 Å) and 2 Ba at 2.87 and 2.92 Å", "F1": "3 Ba at 2.71 Å", "F2": "4 Sr (1 at 2.46 and 3 at 2.50 Å)", "F3": "3 Sr (1 at 2.40, 1 at 2.42 and 1 at 2.44 Å) and 2 Ba at 3.10 Å"}, "shortest_distances_of_other_pairs_Å": {"Sr–B": 3.0, "Ba–B": 3.19, "Sr–Sr": 3.77, "Ba–Sr": 3.84}, "lowest_mixture_of_other_formulas": [{"formula": "Sr3(BO3)2", "space_group": "R-3c", "share_of_atoms": 0.611, "formation_energy_eV_per_atom": -3.097, "structure_is_from": "the Materials Project"}, {"formula": "BaF2", "space_group": "Fm-3m", "share_of_atoms": 0.306, "formation_energy_eV_per_atom": -4.183, "structure_is_from": "the Materials Project"}, {"formula": "Ba5(BO3)3F", "space_group": "Pnma", "share_of_atoms": 0.083, "formation_energy_eV_per_atom": -3.139}], "energy_above_that_mixture_meV_per_atom": 0}, "measured": ["Measured: density 4.814 g/cm³ (calculated from X-ray cell, X-ray diffraction).", "Measured: volume 14.86 Å³/atom (293 K, diffraction)."], "structure": {"cell": {"a": 10.731, "c": 7.049}, "sites": [["Ba", "6c", 0.1409, 0.8591, 0], ["Sr", "2b", "1/3", "2/3", 0.2306], ["Sr", "6c", 0.4642, 0.5358, 0.6582], ["B", "6c", 0.1889, 0.8111, 0.4383], ["O", "6c", 0.1657, 0.8343, 0.6241], ["O", "12d", 0.0906, 0.402, 0.3444], ["F", "2a", 0, 0, 0.3994], ["F", "2b", "1/3", "2/3", 0.579], ["F", "6c", 0.4223, 0.5777, 0.9831]], "relaxed_in": "r²SCAN", "before_relaxation": {"source": "a calculated one from the Materials Project", "space_group": "P6_3mc", "cell": {"a": 10.899, "c": 7.08}, "sites": [["Ba", "6c", 0.1379, 0.8621, 0], ["Sr", "2b", "1/3", "2/3", 0.2282], ["Sr", "6c", 0.4651, 0.5349, 0.6572], ["B", "6c", 0.1877, 0.8123, 0.438], ["O", "6c", 0.1611, 0.8389, 0.6209], ["O", "12d", 0.0911, 0.4019, 0.345], ["F", "2a", 0, 0, 0.3673], ["F", "2b", "1/3", "2/3", 0.58], ["F", "6c", 0.4225, 0.5775, 0.9817]]}}, "notes_on_the_results": {"notes": ["Through its 7 O and 3 F, Ba shares faces with 5 Sr, edges with 6 Ba and 3 B, and corners with 2 Ba, 6 Sr and 1 B. Through its 6 O and 4 F, Sr1 shares faces with 3 Ba and 6 Sr, edges with 3 B, and corners with 6 Ba and 3 Sr. Through its 6 O and 3 F, Sr2 shares faces with 4 Ba and 4 Sr, edges with 2 Sr and 2 B, and corners with 4 Ba, 1 Sr and 2 B. Through its 3 O, B shares edges with 3 Ba and 3 Sr, and corners with 1 Ba and 2 Sr.", "The formation energy is relative to bcc Ba, fcc Sr (ferromagnetic in r²SCAN, unlike the real metal; the moments lower that metal by about 8 meV per Sr atom), α-rhombohedral B, O₂ molecules and F₂ molecules.", "The relaxed crystal is itself among the listed phases, one from the Materials Project, and the Materials Project or the COD lists a sample in its space group.", "No moments survive from a start with parallel spins.", "The band gap is indirect, from M to Γ. The least direct gap lies at Γ."]}, "run_times": {"relaxation_and_ground_state": ["The learned potential PET-MAD, first guess at the structure, which DFT may not use (48 atoms): 14 s on 4 vCPUs (AMD EPYC).", "r²SCAN single point, 2 runs (48 atoms): 17 s (96 k-points) and 21 s (36 k-points, spin-polarised) on 16 vCPUs (AMD EPYC).", "r²SCAN relaxation (48 atoms, 36 k-points, 5 steps): 24 s on 16 vCPUs (AMD EPYC).", "r²SCAN single point with band energies, 2 runs (48 atoms, 36 k-points): 33 s (bands at 24 k-points) and 47 s (bands at 8 k-points) on 16 vCPUs.", "Together these used 39 vCPU-minutes."]}}